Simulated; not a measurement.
{"material": "amorphous Si₃₄Ge₂₆Te₄₀", "nominal_atomic_percent": {"Ge": 26.0, "Si": 34.0, "Te": 40.0}, "how_its_cells_were_made": "A learned potential (a NEP) cooled 6 melts of about 100 atoms (starting temperature 1200 K) at 0.7 K/ps, under 0.3 GPa, and another, PET-MAD, annealed them. VASP, in r²SCAN+rVV10 without spin, then relaxed each glass's atoms and volume at 0 K. The melts were cooled under a load, which was chosen to bring six trial glasses near their measured densities. So fast a quench leaves more disorder than a real glass has, and the composition may really crystallise or unmix.", "cell": "Number 3 of 6. One cell's values scatter about the glass's.", "atoms_in_the_cell": {"Ge": 26, "Si": 34, "Te": 40}, "structure": {"method": "A learned potential's quench, last relaxed in r²SCAN+rVV10 by our DFT code.", "cubic_cell_side_angstrom": 14.199, "positions_angstrom": {"Ge": [[6.81, 4.83, 13.43], [13.3, 0.9, 5.47], [4.1, 4.82, 5.28], [6.96, 2.79, 10.73], [5.41, 2.85, 4.09], [10.72, 1.33, 5.39], [12.07, 8.63, 3.33], [1.58, 10.36, 4.32], [9.4, 9.12, 6.54], [2.89, 9.53, 13.09], [12.38, 12.0, 1.83], [6.64, 12.63, 10.36], [0.58, 10.06, 12.55], [5.04, 1.0, 7.22], [1.58, 6.15, 12.91], [13.34, 4.06, 2.42], [1.83, 10.94, 1.94], [13.41, 8.43, 1.34], [3.36, 6.27, 9.34], [7.95, 10.46, 10.22], [10.48, 0.56, 11.98], [9.29, 6.69, 10.98], [13.63, 7.17, 10.07], [5.12, 11.78, 2.94], [5.84, 1.15, 12.57], [12.3, 1.03, 13.78]], "Si": [[12.37, 0.21, 1.81], [0.99, 5.4, 9.63], [4.22, 11.5, 13.39], [6.56, 10.22, 1.81], [9.77, 7.93, 3.06], [13.75, 11.07, 5.57], [13.41, 12.58, 9.94], [11.12, 9.01, 8.2], [11.69, 5.23, 7.82], [2.97, 8.94, 1.2], [14.11, 0.48, 10.64], [0.14, 2.2, 7.29], [12.04, 10.94, 3.96], [0.41, 8.95, 8.8], [13.11, 7.61, 5.23], [8.82, 10.07, 2.7], [10.21, 10.75, 9.54], [5.75, 1.46, 2.09], [0.76, 10.83, 10.22], [14.03, 7.78, 12.33], [7.98, 3.92, 6.85], [7.66, 5.72, 5.33], [11.29, 6.92, 9.39], [1.34, 7.39, 1.89], [11.55, 5.87, 5.6], [9.54, 7.1, 5.25], [13.85, 4.32, 8.05], [13.17, 9.27, 7.01], [6.7, 4.17, 8.74], [6.49, 10.93, 13.7], [9.86, 12.63, 8.18], [14.04, 10.65, 0.63], [9.79, 10.81, 4.78], [3.56, 12.45, 1.27]], "Te": [[11.47, 11.96, 11.48], [1.07, 4.15, 5.91], [4.03, 10.9, 5.17], [3.8, 7.31, 11.95], [0.54, 0.26, 13.07], [1.75, 1.12, 8.98], [0.98, 3.98, 11.71], [7.46, 2.3, 0.35], [3.54, 0.81, 0.96], [9.04, 4.08, 11.86], [4.36, 3.66, 7.82], [7.15, 9.85, 7.75], [10.13, 3.24, 8.03], [12.13, 1.97, 10.39], [0.97, 13.16, 5.61], [12.31, 13.06, 7.68], [3.22, 11.24, 9.68], [8.84, 12.84, 5.89], [2.07, 5.13, 1.09], [7.32, 4.91, 2.94], [11.1, 3.82, 4.13], [7.48, 8.97, 12.39], [5.25, 8.01, 1.81], [5.59, 7.02, 5.81], [10.08, 11.22, 0.81], [0.07, 1.53, 2.94], [11.91, 7.52, 13.62], [1.45, 7.5, 4.46], [7.21, 6.58, 9.23], [3.6, 1.07, 4.95], [3.56, 13.23, 11.66], [7.65, 13.02, 12.91], [10.16, 0.73, 2.8], [6.96, 13.57, 2.85], [8.46, 0.17, 9.3], [2.71, 8.44, 7.88], [9.53, 6.01, 1.47], [4.75, 3.84, 11.89], [7.28, 1.77, 5.68], [12.17, 3.57, 0.08]]}}, "density": {"method": "The volume that VASP's r²SCAN+rVV10 gave after the learned potential's quench.", "known_error": "It was about 4% under the measured density in 32 chalcogenide glasses and films.", "g_per_cm3": 4.61}, "thermal_conductivity": {"method": "Calculated by the harmonic theory of Allen and Feldman, in r²SCAN+rVV10 without spin, by our plane-wave PAW DFT code. That relaxed the cell's atoms again at its volume, to 0.003 eV/Å, and found its force constants by perturbation theory, at 300 eV and Γ. They were interpolated to 4×4×4 wavevectors, with the long-ranged forces of the Born charges. A mode's diffusivity sums its couplings to the others by the heat flux, and we gave that sum's delta function a Gaussian's standard deviation of 0.47 meV, which is four spacings of the lower half of the modes. The modes have Bose–Einstein statistics, and the structure is frozen at every temperature. Anharmonicity, the long free paths of sound waves, any electrons' heat and a film's interfaces are left out.", "known_error": "It usually reads low, and it failed its check on changes. For about 35 chalcogenide glasses and films at room temperature, it gave a median of about 0.75 of the measured value, and 0.6 to 1.15 for eight in ten. Most bulk selenides read about 0.7, as did Ge₂Sb₂Te₅, the best-measured film, while one laboratory's films and two Te-rich glasses mostly read high. It followed the changes among bulk Ge–Ga–Se glasses, but among like tellurides it did worse than assuming none. Other temperatures are unchecked, and many such glasses soften or crystallise below 600 K.", "at_300_k_w_per_m_k": 0.163, "along_x_y_and_z_at_300_k_w_per_m_k": [0.151, 0.149, 0.188], "by_temperature_w_per_m_k": {"100 K": 0.143, "150 K": 0.154, "200 K": 0.159, "250 K": 0.161, "300 K": 0.163, "400 K": 0.164, "500 K": 0.165, "600 K": 0.166}}, "dielectric_response": {"method": "Perturbation theory in r²SCAN+rVV10 by our DFT code, on one shifted k-point, with the ions' part from the harmonic modes at Γ. One soft mode can dominate that part in a cell.", "known_error": "These weren't checked against measurements, and defect levels in a quenched cell's gap can inflate them. In 99 chalcogenide cells the electronic constant was a median 6% above that of a method in VASP, and the static one 9%. In this cell, the program warned that the k-points may be too few for this response.", "electronic_dielectric_constant": 14.9, "static_dielectric_constant": 19.2, "mean_born_charges_e": {"Ge": 1.1, "Si": 0.71, "Te": -1.32}}, "run_times": ["r²SCAN+rVV10 relaxation, perturbation theory with a field and Allen–Feldman sums in our DFT code (100 atoms): 721 s on 16 vCPUs (AMD EPYC)."]}